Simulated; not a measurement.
{"formula": "CsMgF3", "space_group": "Pm-3m", "property": "spin–orbit splittings at the band edges", "method": {"name": "r²SCAN with spin–orbit coupling", "program": "dft", "known_error": "In our tests on 11 semiconductors with no atom heavier than tellurium, r²SCAN's split-off energies were typically 5% under the measured ones (in Carrier and Wei, arXiv:cond-mat/0403409), while its gaps are usually too narrow, and its spin splittings have had only one test against measurement (Sakano et al., arXiv:1205.3005)."}, "notes": ["The bands, and so the gap, were made self-consistent with spin–orbit coupling, with no atom moved.", "The crystal has an inversion, which with time reversal keeps every level twofold, so no band's spins are split.", "The remaining notes are on the crystal's structure and ground state.", "A real form can lie above another if it is made at high pressure or temperature. DFT can also misrank two forms, as r²SCAN puts rutile above anatase, and hcp Co above bcc.", "The gap of a halide in r²SCAN is typically 25 to 35% too narrow, by our tests."], "caution": "The crystal's structure or ground state is in some doubt; see the notes after the results.", "structure": {"cell": {"a": 4.193}, "sites": [["Cs", "1a", 0, 0, 0], ["Mg", "1b", 0.5, 0.5, 0.5], ["F", "3c", 0, 0.5, 0.5]], "relaxed_in": "r²SCAN", "starting_structure": "a calculated one from the Materials Project"}, "values": {"r²SCAN_gap_without_the_coupling_eV": 8.0, "r²SCAN_gap_with_the_coupling_eV": 7.85, "valence_top_at": "Γ", "conduction_bottom_at": "Γ", "valence_split_off_energy_eV": 0.37, "valence_spin_splitting_meV": 0, "valence_spin_splitting_coefficient_α_eV_Å": 0, "conduction_spin_splitting_meV": 0, "conduction_spin_splitting_coefficient_α_eV_Å": 0}, "ground_state": {"method": "r²SCAN", "program": "dft", "energy_above_hull_meV_per_atom": 48, "magnetic_order": "none"}, "notes_on_the_results": {"notes": ["Without the coupling, the valence edge at Γ is a threefold level. With it, the edge there is fourfold, counting spins, and a twofold level lies 373 meV lower, which is the split-off energy.", "Without the coupling, the conduction edge isn't a threefold level that lies clear of the other bands, so it gets no split-off energy.", "The remaining notes are on the crystal's structure and ground state.", "Another structure of this formula, one from Alexandria in space group R-3m, lies 47 meV per atom below the crystal."]}, "run_times": {"this_property": ["r²SCAN+SOC single point with band energies (5 atoms, 128 k-points, with a search for the band edges over many further k-points): 5 s on 16 vCPUs (AMD EPYC)."]}}